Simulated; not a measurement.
{"formula": "Cu2ZrIn", "space_group": "Fm-3m", "property": "surface energy and work function", "of": {"face": "(1 1 1)", "termination": "half a plane of In, with Cu at 0.92 Å beneath it as cut"}, "method": {"name": "r²SCAN on a slab", "program": "dft", "known_error": "In our r²SCAN tests, work functions were 0.2 eV too low on average and up to 0.7 (37 faces of 16 crystals), and five elements' mean surface energies within 21% of measurement; compounds' are untested."}, "notes": ["The surface stress is rough: in our test on one face of a metal, it went from 0.8 to 1.9 N/m with the mesh and the thickness.", "The cut leaves half of one plane on each side, and a face that ends in a whole plane can have very different values.", "The cut breaks 22.6 Cu–In (2.77 Å), 17.0 Cu–Cu (3.19 Å), 17.0 Zr–In (3.19 Å) and 11.3 Cu–Zr (2.77 Å) bonds per nm², for the two new faces together.", "The slab is bare and stoichiometric. A learned potential (PET-OMat) chose its cut and starting positions, from which r²SCAN relaxed it. A reconstruction may have been missed, and no other thickness was tried."], "values": {"surface_energy_J_per_m2": 1.69, "work_function_eV": 4.53, "tensile_surface_stress_averaged_over_directions_N_per_m": 1.8, "outer_atoms_move_out_from_slab_middle_A": {"In": -0.19}}, "structure": {"cell": {"a": 6.386}, "sites": [["Cu", "8c", 0.25, 0.25, 0.25], ["Zr", "4a", 0, 0, 0], ["In", "4b", 0.5, 0.5, 0.5]], "relaxed_in": "r²SCAN", "starting_structure": "a measured one from the Crystallography Open Database", "slab": {"atoms": 32, "thickness_A": 14.7, "surface_cell": {"a": 4.52, "b": 7.82, "gamma": 90.0}}}, "ground_state": {"method": "r²SCAN", "program": "dft", "energy_above_hull_meV_per_atom": 0, "magnetic_order": "none"}, "notes_on_the_results": {"notes": ["Another cut of this face gives 1.71 J/m², as the mean of its two sides.", "Another cut of this face gives 1.73 J/m², as the mean of its two sides."]}, "run_times": {"this_property": ["The learned potential PET-OMat, first guess at the structure, which DFT may not use (4 atoms): 9 s on 4 vCPUs (Intel Xeon).", "The learned potential PET-OMat, screening and relaxations of candidate slabs, 3 runs (at most 112 atoms): from 28 s (1 face) to 74 s (8 faces) on 16 vCPUs (AMD EPYC), summing to 2.2 min.", "r²SCAN relaxation in a fixed cell, 6 runs (cell with vacuum): from 18 s (16 atoms, 64 k-points, 4 steps) to 73 s (40 atoms, 32 k-points, 5 steps) on 16 vCPUs (AMD EPYC), summing to 3.3 min.", "r²SCAN single point, 4 runs (cell with vacuum): from 21 s (20 atoms, 144 k-points) to 64 s (40 atoms, 72 k-points) on 16 vCPUs (AMD EPYC), summing to 2.8 min.", "r²SCAN single point, 7 runs: from 31 s (4 atoms, 2,592 k-points) to 1.8 min (8 atoms, 1,512 k-points) on 4 vCPUs (AMD EPYC), summing to 7.0 min.", "Together these used 2.7 vCPU-hours.", "These runs were for 6 cuts of its faces together."]}}